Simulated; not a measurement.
{"material": "Zn₀.₆₂₅Cd₀.₃₇₅S/Ge on Ge(110)", "family": "junctions between semiconductors of different families", "design": {"substrate": "Ge", "face": "110", "first": "Zn0.625Cd0.375S", "second": "Ge"}, "junction": "Zn₀.₆₂₅Cd₀.₃₇₅S/Ge on Ge(110)", "substrate": "Ge", "face": "110", "method": "VASP. Each layer is strained to the substrate's lattice and relaxed in r²SCAN+rVV10. Its band edges are HSE06's, plus the shift that spin–orbit coupling gives the valence edge in r²SCAN. A superlattice of the two, relaxed in r²SCAN, lines them up. An alloy's conduction edge is the centre of its lowest unfolded valley. Its valence edge comes from the centre of its cell's three top levels, split again by the standard three-band formula, with its parents' calculated splitting under this strain and the cell's own strength of spin–orbit coupling.", "check_against_measurements": {"summary": "Against 14 measured junctions between families, the barrier for holes missed by 0.38 eV on average and by up to 0.75. Ten have germanium or its tin alloy as one side, six of them from one laboratory, and all ten steps came out too large in size. Only two join a III–V to a II–VI, and both came out about 0.2 eV too small. The other two, with silicon and copper chloride, came out 0.6 eV too small, and silicon-rich layers were left out of these rules after that was seen. Ten were measured on (001), where the offset depends on the interface's make-up, and all were calculated on (110). Barriers for electrons missed by 0.34 on average, their changes were no better than predicting none, and the gaps weren't scored.", "properties": {"barrier for holes": {"bar": "missed, with values 0.38 eV off on average against a bar of 0.34, though its error in a change is 0.17 where predicting no change has 0.49", "least_change_taken_as_resolved": "0.65 eV"}}, "failed": {"barrier for electrons": "an error in a change of 0.34 eV, against a bar of 0.17 and 0.33 for predicting no change"}}, "limits": "The atoms are at rest and the interfaces abrupt. Each layer is taken as coherent and uniform, whether or not it could be grown so. This method's gaps are mostly too small, by up to about 0.3 eV in cubic III–V compounds, 0.5 in cubic II–VI ones and 0.9 in ZnO, so it can close a narrow gap that is really open. Real interfaces between families mix and dope each other, which is left out. Against the centre of the top levels in cells of 256 atoms, in r²SCAN without spin–orbit coupling, an alloy's valence edge was mostly within 0.04 eV, but up to 0.12 too low in alloys of very unlike anions, whose highest, partly localised level lay up to 0.18 above it. The small cell also mixes the valleys, so the conduction edge can lie 0.3 eV above the cell's lowest level, and is then uncertain by about 0.1.", "definition": "A barrier is the step in energy that a carrier meets in passing from the first layer into the second, as the mean of the superlattice's two interfaces. For electrons it is the second layer's conduction edge less the first's, and for holes the first layer's valence edge less the second's.", "barriers_eV": {"HSE06": {"electrons": 0.168, "holes": -1.923}, "HSE06 with spin–orbit coupling": {"electrons": 0.168, "holes": -2.015}}, "alignment_as_calculated": "of type II, with electrons in the first layer and holes in the second, whose edges lie 0.55 eV apart (within the method's error of touching), though its smaller barrier is near enough to zero for the method's error to change the type", "first_layer": {"material": "Zn0.625Cd0.375S", "cell": "one special quasirandom structure of 32 atoms", "unstrained_a_by_Vegards_law_A": 5.556, "mean_strain_in_plane_percent": 1.69, "strain_along_growth_axis_percent": -1.46, "mean_tensile_stress_in_plane_GPa": 2.2, "mean_bond_lengths_A": {"Cd–S": 2.532, "Zn–S": 2.361}, "band_gap_eV": {"HSE06": 2.567, "HSE06 with spin–orbit coupling": 2.563}, "HSE06_valleys_above_conduction_edge_eV": {"Γ": [0.0], "L": [1.47, 1.48, 1.67, 1.67], "X": [1.72, 1.72, 1.65], "Δ": [1.85, 1.85, 1.83]}, "splitting_of_top_two_valence_bands_from_its_parents_under_this_strain_eV": 0.135, "small_cells_own_highest_level_above_the_valence_edge_eV": 0.006, "structure_before_relaxing": {"cell_A": [[7.99, 0.0, 0.0], [0.0, 11.3, 0.0], [0.0, 0.0, 7.779]], "symbols": ["Zn", "S", "Zn", "S", "Zn", "S", "Zn", "S", "Zn", "S", "Zn", "S", "Cd", "S", "Cd", "S", "Zn", "S", "Zn", "S", "Cd", "S", "Zn", "S", "Cd", "S", "Zn", "S", "Cd", "S", "Cd", "S"], "positions_A": [[0.0, 0.0, 0.972], [0.0, 1.412, 2.917], [1.998, 2.825, 2.917], [1.998, 4.238, 0.972], [0.0, 0.0, 4.862], [0.0, 1.412, 6.806], [1.998, 2.825, 6.806], [1.998, 4.238, 4.862], [0.0, 5.65, 0.972], [0.0, 7.062, 2.917], [1.998, 8.475, 2.917], [1.998, 9.888, 0.972], [0.0, 5.65, 4.862], [0.0, 7.062, 6.806], [1.998, 8.475, 6.806], [1.998, 9.888, 4.862], [3.995, 0.0, 0.972], [3.995, 1.412, 2.917], [5.993, 2.825, 2.917], [5.993, 4.238, 0.972], [3.995, 0.0, 4.862], [3.995, 1.412, 6.806], [5.993, 2.825, 6.806], [5.993, 4.238, 4.862], [3.995, 5.65, 0.972], [3.995, 7.062, 2.917], [5.993, 8.475, 2.917], [5.993, 9.888, 0.972], [3.995, 5.65, 4.862], [3.995, 7.062, 6.806], [5.993, 8.475, 6.806], [5.993, 9.888, 4.862]]}, "structure_after_relaxing": {"cell_A": [[7.99, 0.0, 0.0], [0.0, 11.3, 0.0], [0.0, 0.0, 7.743]], "symbols": ["Zn", "S", "Zn", "S", "Zn", "S", "Zn", "S", "Zn", "S", "Zn", "S", "Cd", "S", "Cd", "S", "Zn", "S", "Zn", "S", "Cd", "S", "Zn", "S", "Cd", "S", "Zn", "S", "Cd", "S", "Cd", "S"], "positions_A": [[0.0, 0.059, 0.999], [0.0, 1.425, 2.904], [1.962, 2.739, 2.873], [1.872, 4.134, 0.989], [-0.0, 0.054, 4.809], [0.0, 1.377, 6.778], [1.96, 2.741, 6.817], [1.998, 4.004, 4.833], [-0.0, 5.57, 1.015], [-0.0, 7.167, 2.772], [1.962, 8.549, 2.86], [1.998, 10.078, 1.07], [0.0, 5.567, 4.759], [-0.0, 6.925, 6.879], [1.95, 8.524, 6.822], [1.868, 9.943, 4.739], [3.995, 0.067, 1.002], [3.995, 1.546, 2.795], [6.028, 2.739, 2.873], [6.118, 4.134, 0.989], [3.995, 0.034, 4.82], [3.995, 1.503, 6.893], [6.03, 2.741, 6.817], [5.993, 4.004, 4.833], [3.995, 5.547, 1.032], [3.995, 7.304, 2.891], [6.028, 8.549, 2.86], [5.993, 10.078, 1.07], [3.995, 5.566, 4.761], [3.995, 7.066, 6.771], [6.04, 8.524, 6.822], [6.122, 9.943, 4.739]]}}, "second_layer": {"material": "Ge", "cell": "four atoms", "unstrained_a_by_Vegards_law_A": 5.65, "mean_strain_in_plane_percent": 0.0, "strain_along_growth_axis_percent": -0.0, "mean_tensile_stress_in_plane_GPa": -0.1, "mean_bond_lengths_A": {"Ge–Ge": 2.447}, "band_gap_eV": {"HSE06": 0.812, "HSE06 with spin–orbit coupling": 0.716}, "HSE06_valleys_above_conduction_edge_eV": {"L": [-0.0, -0.0, 0.0, 0.0], "Γ": [0.09], "Δ": [0.24, 0.24, 0.24], "X": [0.44, 0.44, 0.44]}, "r2SCAN_splitting_of_top_two_valence_bands_eV": 0.0, "structure_before_relaxing": {"cell_A": [[3.995, 0.0, 0.0], [0.0, 5.65, 0.0], [0.0, 0.0, 3.995]], "symbols": ["Ge", "Ge", "Ge", "Ge"], "positions_A": [[0.0, 0.0, 0.999], [0.0, 1.412, 2.996], [1.998, 2.825, 2.996], [1.998, 4.238, 0.999]]}, "structure_after_relaxing": {"cell_A": [[3.995, 0.0, 0.0], [0.0, 5.65, 0.0], [0.0, 0.0, 3.995]], "symbols": ["Ge", "Ge", "Ge", "Ge"], "positions_A": [[0.0, 0.0, 0.999], [0.0, 1.412, 2.996], [1.998, 2.825, 2.996], [1.998, 4.238, 0.999]]}}, "superlattice_before_relaxing": {"cell_A": [[7.99, 0.0, 0.0], [0.0, 11.3, 0.0], [0.0, 0.0, 31.466]], "symbols": ["Zn", "S", "Zn", "S", "Zn", "S", "Zn", "S", "Zn", "S", "Zn", "S", "Cd", "S", "Cd", "S", "Zn", "S", "Zn", "S", "Cd", "S", "Zn", "S", "Cd", "S", "Zn", "S", "Cd", "S", "Cd", "S", "Zn", "S", "Zn", "S", "Zn", "S", "Zn", "S", "Zn", "S", "Zn", "S", "Cd", "S", "Cd", "S", "Zn", "S", "Zn", "S", "Cd", "S", "Zn", "S", "Cd", "S", "Zn", "S", "Cd", "S", "Cd", "S", "Ge", "Ge", "Ge", "Ge", "Ge", "Ge", "Ge", "Ge", "Ge", "Ge", "Ge", "Ge", "Ge", "Ge", "Ge", "Ge", "Ge", "Ge", "Ge", "Ge", "Ge", "Ge", "Ge", "Ge", "Ge", "Ge", "Ge", "Ge", "Ge", "Ge", "Ge", "Ge", "Ge", "Ge", "Ge", "Ge", "Ge", "Ge", "Ge", "Ge", "Ge", "Ge", "Ge", "Ge", "Ge", "Ge", "Ge", "Ge", "Ge", "Ge", "Ge", "Ge", "Ge", "Ge", "Ge", "Ge", "Ge", "Ge", "Ge", "Ge", "Ge", "Ge", "Ge", "Ge"], "positions_A": [[0.0, 0.059, 0.999], [0.0, 1.425, 2.904], [1.962, 2.739, 2.873], [1.872, 4.134, 0.989], [7.99, 0.054, 4.809], [0.0, 1.377, 6.778], [1.96, 2.741, 6.817], [1.998, 4.004, 4.833], [7.99, 5.57, 1.015], [0.0, 7.167, 2.772], [1.962, 8.549, 2.86], [1.998, 10.078, 1.07], [0.0, 5.567, 4.759], [7.99, 6.925, 6.879], [1.95, 8.524, 6.822], [1.868, 9.943, 4.739], [3.995, 0.067, 1.002], [3.995, 1.546, 2.795], [6.028, 2.739, 2.873], [6.118, 4.134, 0.989], [3.995, 0.034, 4.82], [3.995, 1.503, 6.893], [6.03, 2.741, 6.817], [5.993, 4.004, 4.833], [3.995, 5.547, 1.032], [3.995, 7.304, 2.891], [6.028, 8.549, 2.86], [5.993, 10.078, 1.07], [3.995, 5.566, 4.761], [3.995, 7.066, 6.771], [6.04, 8.524, 6.822], [6.122, 9.943, 4.739], [0.0, 0.059, 8.742], [0.0, 1.425, 10.647], [1.962, 2.739, 10.616], [1.872, 4.134, 8.732], [7.99, 0.054, 12.552], [0.0, 1.377, 14.521], [1.96, 2.741, 14.56], [1.998, 4.004, 12.576], [7.99, 5.57, 8.758], [0.0, 7.167, 10.515], [1.962, 8.549, 10.603], [1.998, 10.078, 8.813], [0.0, 5.567, 12.502], [7.99, 6.925, 14.622], [1.95, 8.524, 14.565], [1.868, 9.943, 12.482], [3.995, 0.067, 8.744], [3.995, 1.546, 10.538], [6.028, 2.739, 10.616], [6.118, 4.134, 8.732], [3.995, 0.034, 12.563], [3.995, 1.503, 14.635], [6.03, 2.741, 14.56], [5.993, 4.004, 12.576], [3.995, 5.547, 8.775], [3.995, 7.304, 10.634], [6.028, 8.549, 10.603], [5.993, 10.078, 8.813], [3.995, 5.566, 12.504], [3.995, 7.066, 14.514], [6.04, 8.524, 14.565], [6.122, 9.943, 12.482], [7.99, 0.0, 16.485], [7.99, 1.412, 18.482], [1.998, 2.825, 18.482], [1.998, 4.238, 16.485], [7.99, 0.0, 20.48], [7.99, 1.412, 22.477], [1.998, 2.825, 22.477], [1.998, 4.238, 20.48], [7.99, 0.0, 24.475], [7.99, 1.412, 26.472], [1.998, 2.825, 26.472], [1.998, 4.238, 24.475], [7.99, 0.0, 28.47], [7.99, 1.412, 30.468], [1.998, 2.825, 30.468], [1.998, 4.238, 28.47], [7.99, 5.65, 16.485], [7.99, 7.062, 18.482], [1.998, 8.475, 18.482], [1.998, 9.888, 16.485], [7.99, 5.65, 20.48], [7.99, 7.062, 22.477], [1.998, 8.475, 22.477], [1.998, 9.888, 20.48], [7.99, 5.65, 24.475], [7.99, 7.062, 26.472], [1.998, 8.475, 26.472], [1.998, 9.888, 24.475], [7.99, 5.65, 28.47], [7.99, 7.062, 30.468], [1.998, 8.475, 30.468], [1.998, 9.888, 28.47], [3.995, 0.0, 16.485], [3.995, 1.412, 18.482], [5.993, 2.825, 18.482], [5.993, 4.238, 16.485], [3.995, 0.0, 20.48], [3.995, 1.412, 22.477], [5.993, 2.825, 22.477], [5.993, 4.238, 20.48], [3.995, 0.0, 24.475], [3.995, 1.412, 26.472], [5.993, 2.825, 26.472], [5.993, 4.238, 24.475], [3.995, 0.0, 28.47], [3.995, 1.412, 30.468], [5.993, 2.825, 30.468], [5.993, 4.238, 28.47], [3.995, 5.65, 16.485], [3.995, 7.062, 18.482], [5.993, 8.475, 18.482], [5.993, 9.888, 16.485], [3.995, 5.65, 20.48], [3.995, 7.062, 22.477], [5.993, 8.475, 22.477], [5.993, 9.888, 20.48], [3.995, 5.65, 24.475], [3.995, 7.062, 26.472], [5.993, 8.475, 26.472], [5.993, 9.888, 24.475], [3.995, 5.65, 28.47], [3.995, 7.062, 30.468], [5.993, 8.475, 30.468], [5.993, 9.888, 28.47]]}, "superlattice_after_relaxing": {"cell_A": [[7.99, 0.0, 0.0], [0.0, 11.3, 0.0], [0.0, 0.0, 31.466]], "symbols": ["Zn", "S", "Zn", "S", "Zn", "S", "Zn", "S", "Zn", "S", "Zn", "S", "Cd", "S", "Cd", "S", "Zn", "S", "Zn", "S", "Cd", "S", "Zn", "S", "Cd", "S", "Zn", "S", "Cd", "S", "Cd", "S", "Zn", "S", "Zn", "S", "Zn", "S", "Zn", "S", "Zn", "S", "Zn", "S", "Cd", "S", "Cd", "S", "Zn", "S", "Zn", "S", "Cd", "S", "Zn", "S", "Cd", "S", "Zn", "S", "Cd", "S", "Cd", "S", "Ge", "Ge", "Ge", "Ge", "Ge", "Ge", "Ge", "Ge", "Ge", "Ge", "Ge", "Ge", "Ge", "Ge", "Ge", "Ge", "Ge", "Ge", "Ge", "Ge", "Ge", "Ge", "Ge", "Ge", "Ge", "Ge", "Ge", "Ge", "Ge", "Ge", "Ge", "Ge", "Ge", "Ge", "Ge", "Ge", "Ge", "Ge", "Ge", "Ge", "Ge", "Ge", "Ge", "Ge", "Ge", "Ge", "Ge", "Ge", "Ge", "Ge", "Ge", "Ge", "Ge", "Ge", "Ge", "Ge", "Ge", "Ge", "Ge", "Ge", "Ge", "Ge", "Ge", "Ge"], "positions_A": [[-0.0, -0.102, 0.928], [-0.0, 1.204, 2.894], [1.965, 2.513, 2.837], [1.882, 4.059, 1.032], [7.99, -0.138, 4.803], [0.0, 1.175, 6.769], [1.961, 2.536, 6.789], [1.998, 3.781, 4.797], [7.99, 5.561, 0.92], [-0.0, 6.982, 2.824], [1.964, 8.327, 2.826], [1.995, 9.808, 0.965], [0.0, 5.341, 4.761], [7.99, 6.728, 6.859], [1.954, 8.321, 6.751], [1.87, 9.762, 4.675], [3.995, -0.108, 0.887], [3.995, 1.316, 2.76], [6.025, 2.513, 2.837], [6.108, 4.059, 1.032], [3.995, -0.156, 4.811], [3.995, 1.303, 6.883], [6.029, 2.536, 6.789], [5.993, 3.781, 4.797], [3.995, 5.563, 0.926], [3.995, 7.125, 2.97], [6.026, 8.327, 2.826], [5.995, 9.808, 0.965], [3.995, 5.339, 4.777], [3.995, 6.857, 6.777], [6.036, 8.321, 6.751], [6.12, 9.762, 4.675], [0.0, -0.155, 8.72], [0.0, 1.213, 10.625], [1.963, 2.525, 10.555], [1.874, 3.937, 8.691], [7.991, -0.163, 12.535], [0.0, 1.279, 14.486], [1.965, 2.713, 14.578], [1.998, 3.807, 12.49], [7.99, 5.371, 8.735], [0.0, 6.965, 10.495], [1.962, 8.352, 10.551], [1.999, 9.866, 8.752], [0.0, 5.35, 12.468], [7.99, 6.808, 14.561], [1.98, 8.431, 14.587], [1.872, 9.742, 12.416], [3.995, -0.142, 8.724], [3.995, 1.328, 10.526], [6.028, 2.525, 10.555], [6.116, 3.937, 8.691], [3.995, -0.18, 12.567], [3.995, 1.38, 14.622], [6.025, 2.713, 14.578], [5.993, 3.807, 12.491], [3.995, 5.353, 8.789], [3.995, 7.103, 10.662], [6.029, 8.352, 10.551], [5.991, 9.866, 8.752], [3.995, 5.348, 12.516], [3.995, 6.838, 14.572], [6.011, 8.431, 14.587], [6.119, 9.742, 12.416], [7.99, 0.154, 16.584], [7.99, 1.664, 18.514], [1.997, 3.062, 18.547], [1.989, 4.267, 16.433], [7.99, 0.187, 20.476], [7.99, 1.614, 22.472], [1.996, 3.031, 22.516], [1.996, 4.467, 20.535], [7.99, 0.213, 24.479], [7.99, 1.634, 26.465], [2.001, 3.036, 26.526], [1.998, 4.441, 24.518], [7.99, 0.23, 28.449], [7.99, 1.45, 30.55], [1.979, 2.883, 30.442], [1.994, 4.455, 28.535], [7.99, 5.674, 16.596], [7.99, 7.28, 18.468], [2.001, 8.696, 18.523], [2.004, 10.076, 16.518], [7.99, 5.878, 20.488], [7.99, 7.276, 22.496], [1.996, 8.684, 22.537], [1.999, 10.076, 20.536], [7.99, 5.851, 24.481], [7.99, 7.263, 26.473], [2.001, 8.672, 26.516], [1.997, 10.1, 24.526], [7.99, 5.874, 28.477], [7.99, 7.134, 30.559], [1.973, 8.585, 30.411], [1.991, 10.12, 28.497], [3.995, 0.166, 16.631], [3.995, 1.667, 18.55], [5.993, 3.062, 18.547], [6.002, 4.267, 16.433], [3.995, 0.19, 20.502], [3.995, 1.619, 22.488], [5.994, 3.031, 22.516], [5.994, 4.467, 20.535], [3.995, 0.211, 24.486], [3.995, 1.621, 26.475], [5.989, 3.036, 26.526], [5.992, 4.441, 24.518], [3.995, 0.23, 28.471], [3.995, 1.487, 30.557], [6.011, 2.883, 30.442], [5.996, 4.455, 28.535], [3.995, 5.664, 16.58], [3.995, 7.266, 18.46], [5.989, 8.696, 18.523], [5.986, 10.076, 16.518], [3.995, 5.875, 20.484], [3.995, 7.279, 22.485], [5.994, 8.684, 22.537], [5.992, 10.076, 20.536], [3.995, 5.85, 24.463], [3.995, 7.255, 26.454], [5.989, 8.672, 26.516], [5.993, 10.1, 24.526], [3.995, 5.871, 28.459], [3.995, 7.225, 30.471], [6.017, 8.585, 30.412], [5.999, 10.12, 28.497]]}, "run_times": ["r²SCAN+rVV10 relaxation of a strained layer in VASP, 2 runs (4 to 32 atoms): 65 to 3,898 s each on 16 vCPUs (Intel Xeon).", "r²SCAN and HSE06 levels of a strained layer in VASP, 2 runs (4 to 32 atoms): 246 to 1,521 s each on 16 vCPUs (Intel Xeon).", "r²SCAN levels of a strained layer, without and with spin–orbit coupling, in VASP, 2 runs (4 to 32 atoms): 62 to 658 s each on 16 vCPUs (Intel Xeon).", "r²SCAN relaxation of the superlattice in VASP (128 atoms): 2,406 s on 60 vCPUs (Intel Xeon)."]}